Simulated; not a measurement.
{"formula": "Ti2TeS2", "space_group": "P2_1/m", "property": "relaxed structure and formation energy", "method": {"name": "r²SCAN", "program": "dft", "known_error": "On compounds other than oxides and halides in our tests, it missed measured formation enthalpies by 0.06 eV per atom and volumes by 1.6% on average. Its competing phases and elements may have used any of our builds. Put on one zero, their energies agreed within 0.13 meV per atom in nine of ten, but about one magnetic run in fifty ended in another state."}, "notes": ["A learned potential took the relaxation's first steps, and DFT finished it. No distortion of lower symmetry was looked for, except any that an order of spins or orbitals brings, so the crystal may be unstable against one.", "The values with spin–orbit coupling rest on a further run, with no atom moved. All the others leave it out.", "The hull is built from a list of measured and predicted phases of these elements, in the same method. Most of those were relaxed by a learned potential and then loosely by DFT, which in a few left the potential's cell as it was.", "In our tests the cohesive energies of 22 transition metals missed by 0.4 eV per atom on average, and a compound carries its elements' errors in proportion.", "A label such as Ti1 counts that element's sites, in the structure's order.", "Our list of phases has no other structure of this formula, so none was compared."], "caution": "Some of these results are doubtful; see the notes after them.", "structure": {"cell": {"a": 6.366, "b": 3.548, "c": 9.264, "beta": 104}, "sites": [["Ti", "2e", 0.1469, 0.25, 0.1905], ["Ti", "2e", 0.2797, 0.25, 0.5027], ["Te", "2e", 0.7377, 0.25, 0.0009], ["S", "2e", 0.5206, 0.25, 0.3374], ["S", "2e", 0.96, 0.25, 0.6472]], "relaxed_in": "r²SCAN", "before_relaxation": {"source": "a calculated one from the Open Quantum Materials Database", "space_group": "P2_1/m", "cell": {"a": 6.364, "b": 3.509, "c": 9.26, "beta": 103.91}, "sites": [["Ti", "2e", 0.1446, 0.25, 0.1896], ["Ti", "2e", 0.283, 0.25, 0.5034], ["Te", "2e", 0.7349, 0.25, 0.0035], ["S", "2e", 0.5189, 0.25, 0.334], ["S", "2e", 0.9611, 0.25, 0.6469]]}}, "values": {"formation_energy_eV_per_atom": -1.33, "energy_above_hull_meV_per_atom": 82, "cohesive_energy_eV_per_atom": 4.84, "band_gap_eV": 0.0, "states_at_fermi_level_per_eV_per_atom": 0.08, "unenhanced_sommerfeld_coefficient_mJ_per_K2_per_mol_of_atoms": 0.19, "density_g_per_cm3": 4.7, "volume_Å3_per_atom": 20.3, "magnetic_order": "none", "formation_energy_with_spin_orbit_eV_per_atom": -1.328, "band_gap_with_spin_orbit_eV": 0.0, "states_at_fermi_level_with_spin_orbit_per_eV_per_atom": 0.08, "dimensions_of_bonding": 3, "is_polar": false, "nearest_neighbours_Å": {"Ti–S": 2.41, "Ti–Te": 2.73}, "neighbours": {"Ti1": "3 S (1 at 2.44 and 2 at 2.52 Å), 3 Te (2 at 2.73 and 1 at 2.77 Å) and 1 Ti at 2.81 Å [TiS₃Te₃ octahedron, angles 81 to 95°]", "Ti2": "6 S at 2.41 to 2.69 Å and 1 Ti at 2.81 Å [TiS₆ octahedron, uneven bonds, angles 81 to 94°]", "Te": "3 Ti (2 at 2.73 and 1 at 2.77 Å)", "S1": "4 Ti (1 at 2.41, 1 at 2.44 and 2 at 2.46 Å)", "S2": "5 Ti (2 at 2.52, 2 at 2.53 and 1 at 2.69 Å)"}, "lowest_mixture_of_other_formulas": [{"formula": "Ti3S4", "space_group": "P6_3/m", "share_of_atoms": 0.7, "formation_energy_eV_per_atom": -1.663, "structure_is_by_analogy": true}, {"formula": "TiTe2", "space_group": "P-3m1", "share_of_atoms": 0.3, "formation_energy_eV_per_atom": -0.826, "structure_is_from": "the Materials Project"}], "energy_above_that_mixture_meV_per_atom": 82}, "notes_on_the_results": {"notes": ["The states at the Fermi level are averaged over about 0.1 eV. Its bands overlap so little that this average may be what gives it most of them, so they and the Sommerfeld coefficient are only rough.", "Through its 3 Te and 3 S, Ti1 shares a face with 1 Ti, edges with 4 Ti, and corners with 6 Ti (Ti–S–Ti 127 to 130°). Through its 6 S, Ti2 shares a face with 1 Ti, edges with 6 Ti, and corners with 6 Ti (Ti–S–Ti 127 to 130°).", "The formation energy is relative to ω-Ti (lower in r²SCAN than its usual form), trigonal Te and orthorhombic S₈.", "No lower state came from starting with parallel or opposed spins.", "Any gap is under 0.05 eV, as the valence and conduction bands touch or nearly do.", "With spin–orbit coupling it has no gap, as the valence and conduction bands touch. Without it there is none, as they overlap by at least 0.02 eV.", "Its bands, in r²SCAN, touch or overlap only slightly, and that functional can close a real gap."]}, "run_times": {"relaxation_and_ground_state": ["The learned potential PET-MAD, first guess at the structure, which DFT may not use (10 atoms): 15 s on 4 vCPUs (AMD EPYC).", "r²SCAN single point, 4 runs (10 atoms): from 15 s (240 k-points, light settings) to 20 s (48 k-points, spin-polarised) on 4 vCPUs (Intel Xeon), summing to 69 s.", "r²SCAN single point, 9 runs: from 8 s (10 atoms, 216 k-points, spin-polarised, light settings) to 34 s (20 atoms, 120 k-points, spin-polarised, light settings) on 16 vCPUs (Intel Xeon), summing to 3.0 min.", "r²SCAN relaxation (10 atoms, 180 k-points, 6 steps): 9 s on 16 vCPUs (Intel Xeon).", "r²SCAN single point with band energies, 3 runs (10 atoms, 216 k-points): from 11 s (bands at 41 k-points) to 26 s (bands at 1,039 k-points) on 16 vCPUs (Intel Xeon), summing to 52 s.", "r²SCAN single point with band energies (10 atoms, 216 k-points, bands at 11 k-points): 26 s on 4 vCPUs (Intel Xeon).", "r²SCAN single point with density of states (10 atoms, 96 k-points, 768-point k-mesh for the density of states): 9 s on 16 vCPUs (Intel Xeon).", "r²SCAN+SOC single point with density of states (10 atoms, 96 k-points, 768-point k-mesh for the density of states): 2.1 min on 16 vCPUs (Intel Xeon).", "r²SCAN+SOC single point with band energies (10 atoms, 96 k-points, bands at 14 k-points): 10 s on 16 vCPUs (Intel Xeon).", "Together these used 1.8 vCPU-hours."]}}